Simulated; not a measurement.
{"material": "RuB₂ on c-BN(110)", "family": "contacts to nitride semiconductors", "design": {"semiconductor": "c-BN", "face": "(110)", "contact": "RuB2"}, "name": "RuB₂ on c-BN(110)", "semiconductor": "c-BN", "semiconductor_face": "(110)", "contact": "RuB2", "contact_structure": "relaxed from COD 1510818", "contact_space_group": "Pmmn", "spin": "none, so any magnetic order is left out", "terminating_element": null, "segregated_element": null, "method": "Periodic cells of alternating semiconductor and contact, each with two interfaces and its own orientation of the contact, which takes the strain. The learned potential PET-MAD chose each cell's endings and arrangement. Our DFT code then relaxed all but the semiconductor's middle in r²SCAN (PAW, 480 eV). A barrier joins r²SCAN's Fermi level to the bulk's HSE06 band edges through the electrostatic potential in that middle, with spin–orbit coupling in the valence edge. It and the interface energy are means of the cell's two interfaces. The interface energy is against the bulk semiconductor and the strained contact, whose strain energy is the learned potential's, at the chemical potentials given, which are in the middle of any range that is left free, and against the pure element for any added atoms. That with no reservoir has each cell at the potentials that favour it least, of those that the two crystals allow. A relaxation has settled once its forces are under 0.12 eV/Å and the next step promises under 0.03 eV, or once they are under 0.35 eV/Å and two steps have gained under 0.03 eV.", "check_against_measurements": {"summary": "This method failed its comparison with measurements on such contacts. Against published electron barriers of 13 contacts on GaN and AlN, it was 1.16 eV off (root mean square), though studies of n-type and p-type layers differ by more than that among themselves. Within one study, the difference between two contacts was 1.00 eV off, which is worse than the 0.42 eV of predicting none. AlGaN₂, BN, most compounds and interface energies are unchecked. That comparison came before the search was made to favour stoichiometric faces, and a rerun of most of its cases was still worse than predicting none. The calculated gaps of GaN and AlN are 3.15 and 5.61 eV, against a measured 3.43 (Liu et al., MRS Proceedings) and 6.02 (Physical Review B 82, 075208, 2010). So these values are this method's, and aren't known to be a real contact's.", "properties": {}}, "notes": ["every interface is clean and at 0 K; the search lets the outer 3 to 4 Å of each crystal mix, which for a reactive metal can take up most or all of the contact, as that may be only 11 Å thick", "the search is short and can miss the lowest arrangement, and the barriers have no image lowering or band bending", "the k-mesh is shifted to leave out the zone's centre, so states at a band's very edge aren't sampled; a negative barrier means that the Fermi level lies in the band, and its size is rough", "VASP supplied the band edges' small steps from the k-mesh to the true extrema, and the spin–orbit shift", "in choosing the cells, any more or less N than a stoichiometric face has was priced at whichever end of the semiconductor's range of chemical potentials favours it least"], "electron_barrier_eV": 2.93, "hole_barrier_eV": 2.85, "hse06_band_gap_eV": 5.78, "interface_energy_J_per_m2": 3.88, "interface_energy_with_no_reservoir_J_per_m2": 3.92, "values_are": "means over the cells", "cells_without_a_result": 0, "barrier_standard_error_eV": 0.22, "barrier_standard_error_is": "from the difference between a cell's two interfaces", "chemical_potentials_against_the_elements_eV": {"B": -0.23, "N": -2.41, "Ru": -0.47}, "cells": [{"contact_face": "(011)", "contact_strains_percent": [2.9, 1.7], "area_angstrom2": 55.4, "formula": "B131N84Ru24", "electron_barrier_eV": 2.82, "hole_barrier_eV": 2.96, "interface_energy_J_per_m2": 3.8, "rough_electron_barriers_at_the_semiconductors_upper_and_lower_faces_from_the_field_in_its_middle_eV": [3.12, 2.52], "k_mesh": [4, 4, 1], "largest_force_eV_per_angstrom": 0.183, "relaxation_settled": true, "thickest_mixed_layer_angstrom": 0.0, "contact_atoms": 71, "contact_atoms_over_3.6_angstrom_from_the_semiconductors": 42, "structure_from_the_learned_potential": {"lattice_angstrom": [[5.11, 3.613, 0.0], [-5.11, 7.227, 0.0], [1.471, -1.761, 30.297]], "species": ["B", "B", "B", "B", "B", "B", "B", "Ru", "Ru", "B", "B", "Ru", "Ru", "Ru", "Ru", "B", "B", "B", "B", "B", "B", "N", "N", "N", "N", "B", "B", "N", "N", "B", "B", "B", "N", "N", "B", "B", "B", "N", "N", "N", "B", "N", "B", "B", "N", "B", "N", "N", "B", "B", "B", "N", "B", "N", "N", "B", "N", "N", "B", "B", "N", "N", "B", "B", "N", "B", "B", "N", "N", "N", "N", "N", "N", "N", "B", "B", "B", "B", "B", "B", "N", "N", "N", "N", "N", "N", "B", "B", "B", "B", "B", "B", "N", "N", "N", "N", "N", "N", "B", "B", "B", "B", "B", "B", "N", "N", "N", "N", "N", "N", "B", "B", "B", "B", "B", "B", "N", "N", "N", "N", "N", "N", "B", "B", "B", "B", "B", "B", "N", "N", "N", "N", "N", "N", "B", "B", "B", "B", "B", "B", "N", "B", "N", "N", "B", "N", "B", "N", "B", "B", "N", "B", "B", "B", "N", "N", "N", "B", "N", "B", "B", "N", "N", "B", "B", "N", "B", "N", "N", "B", "N", "B", "N", "B", "B", "N", "B", "B", "N", "N", "N", "B", "B", "N", "B", "N", "N", "B", "B", "B", "B", "B", "B", "B", "Ru", "Ru", "Ru", "Ru", "B", "Ru", "Ru", "B", "B", "B", "B", "B", "B", "B", "B", "B", "B", "B", "Ru", "Ru", "Ru", "Ru", "Ru", "Ru", "B", "B", "B", "B", "B", "B", "B", "B", "B", "B", "B", "B", "Ru", "Ru", "Ru", "Ru", "Ru", "Ru", "B", "B", "B"], "cartesian_positions_angstrom": [[0.712, 7.177, -12.438], [2.382, 4.729, -12.387], [-0.991, 9.588, -12.272], [0.634, 5.294, -11.93], [-1.056, 7.735, -11.823], [2.34, 2.902, -11.819], [1.86, 7.931, -11.134], [-1.092, 4.113, -11.118], [0.515, 1.744, -11.074], [3.496, 5.613, -11.063], [0.171, 10.437, -10.831], [-2.736, 6.542, -10.738], [0.155, 6.734, -10.455], [1.808, 4.402, -10.377], [-1.436, 9.159, -10.214], [2.374, 6.564, -9.993], [3.967, 4.278, -9.896], [0.897, 8.785, -9.796], [-3.524, 8.222, -9.618], [-1.262, 5.442, -9.494], [2.521, 7.229, -8.394], [1.216, 8.168, -8.317], [-1.26, 4.548, -8.289], [3.877, 4.412, -8.286], [1.313, 4.441, -8.258], [-2.5, 7.206, -8.256], [-0.038, 7.28, -8.236], [-1.304, 8.116, -8.23], [-3.833, 8.015, -8.202], [2.559, 3.65, -8.181], [0.031, 3.771, -8.135], [-0.006, 0.041, -8.043], [-0.003, 2.705, -7.076], [2.555, 6.327, -7.076], [-1.281, 1.841, -7.056], [1.295, 5.449, -7.044], [-3.82, 5.402, -7.031], [0.009, 6.312, -7.035], [2.554, 2.669, -7.036], [-2.541, 6.281, -7.024], [1.279, 1.802, -7.006], [0.002, 9.884, -6.994], [-1.287, 8.997, -6.993], [-1.266, 5.419, -6.978], [3.84, 4.518, -5.764], [-2.552, 3.601, -5.757], [1.282, 8.111, -5.758], [1.281, 4.523, -5.754], [-2.548, 7.208, -5.729], [0.01, 7.21, -5.734], [2.555, 3.62, -5.73], [-1.27, 4.5, -5.73], [0.009, 3.628, -5.72], [1.281, 0.9, -5.736], [-1.274, 8.102, -5.722], [0.005, 0.004, -5.708], [0.006, 2.706, -4.48], [2.558, 6.319, -4.48], [-3.824, 5.402, -4.469], [-1.277, 1.812, -4.471], [0.005, 9.925, -4.474], [2.562, 2.705, -4.475], [-1.274, 9.024, -4.459], [1.285, 5.419, -4.459], [-2.555, 6.305, -4.473], [1.283, 1.808, -4.457], [-1.272, 5.415, -4.454], [0.005, 6.312, -4.473], [1.278, 8.13, -3.194], [1.278, 0.903, -3.194], [3.832, 4.517, -3.194], [-1.278, 4.517, -3.194], [-1.278, 8.13, -3.194], [1.278, 4.517, -3.194], [-2.555, 7.227, -3.194], [2.555, 3.613, -3.194], [0.0, 3.613, -3.194], [0.0, 7.227, -3.194], [-5.11, 7.227, -3.194], [-2.555, 3.613, -3.194], [-2.555, 6.323, -1.916], [2.555, 2.71, -1.916], [0.0, 2.71, -1.916], [0.0, 6.323, -1.916], [0.0, 9.936, -1.916], [2.555, 6.323, -1.916], [-1.278, 9.033, -1.916], [-1.278, 1.807, -1.916], [1.278, 5.42, -1.916], [-3.832, 5.42, -1.916], [1.278, 1.807, -1.916], [-1.278, 5.42, -1.916], [-1.278, 8.13, -0.639], [3.832, 4.517, -0.639], [1.278, 4.517, -0.639], [1.278, 8.13, -0.639], [1.278, 0.903, -0.639], [-1.278, 4.517, -0.639], [-5.11, 7.227, -0.639], [0.0, 3.613, -0.639], [-2.555, 3.613, -0.639], [-2.555, 7.227, -0.639], [2.555, 3.613, -0.639], [0.0, 7.227, -0.639], [0.0, 9.936, 0.639], [0.0, 2.71, 0.639], [2.555, 6.323, 0.639], [-2.555, 6.323, 0.639], [2.555, 2.71, 0.639], [0.0, 6.323, 0.639], [1.278, 1.807, 0.639], [1.278, 5.42, 0.639], [-1.278, 5.42, 0.639], [-1.278, 9.033, 0.639], [-1.278, 1.807, 0.639], [-3.832, 5.42, 0.639], [1.278, 0.903, 1.916], [1.278, 4.517, 1.916], [-1.278, 4.517, 1.916], [-1.278, 8.13, 1.916], [3.832, 4.517, 1.916], [1.278, 8.13, 1.916], [2.555, 3.613, 1.916], [-2.555, 3.613, 1.916], [0.0, 7.227, 1.916], [-5.11, 7.227, 1.916], [0.0, 3.613, 1.916], [-2.555, 7.227, 1.916], [2.555, 2.71, 3.194], [2.555, 6.323, 3.194], [0.0, 6.323, 3.194], [0.0, 9.936, 3.194], [0.0, 2.71, 3.194], [-2.555, 6.323, 3.194], [-1.278, 1.807, 3.194], [-1.278, 5.42, 3.194], [-3.832, 5.42, 3.194], [1.278, 1.807, 3.194], [1.278, 5.42, 3.194], [-1.278, 9.033, 3.194], [1.272, 4.504, 4.475], [-2.564, 3.608, 4.459], [-1.282, 4.505, 4.47], [3.83, 4.508, 4.464], [-0.002, 7.23, 4.452], [1.274, 8.13, 4.477], [-0.002, -0.004, 4.459], [-1.282, 8.121, 4.474], [2.557, 3.603, 4.468], [-2.563, 7.229, 4.474], [1.273, 0.898, 4.483], [0.0, 3.598, 4.472], [-1.29, 5.429, 5.709], [1.266, 5.415, 5.721], [2.545, 6.304, 5.72], [-0.01, 6.326, 5.721], [-0.008, 9.936, 5.737], [-1.274, 1.792, 5.73], [2.549, 2.705, 5.747], [-3.841, 5.437, 5.734], [-1.292, 9.039, 5.738], [-0.001, 2.693, 5.754], [-2.568, 6.326, 5.764], [1.279, 1.801, 5.764], [2.535, 7.22, 6.968], [3.829, 4.522, 7.001], [-0.017, 7.266, 6.993], [1.271, 4.489, 7.02], [-1.287, 4.472, 7.004], [0.003, 0.029, 7.019], [1.271, 8.108, 7.013], [2.554, 3.621, 7.038], [-1.297, 8.12, 7.046], [-0.003, 3.592, 7.034], [-2.568, 7.253, 7.054], [1.267, 0.904, 7.07], [-1.234, 5.514, 8.041], [1.228, 5.502, 8.108], [-0.008, 6.268, 8.146], [0.036, 9.876, 8.184], [2.492, 6.334, 8.228], [-3.798, 5.408, 8.251], [-1.287, 1.795, 8.274], [2.546, 2.74, 8.276], [-1.327, 9.084, 8.272], [-2.506, 6.208, 8.328], [-0.059, 2.767, 8.35], [1.283, 1.853, 8.383], [2.222, 6.899, 9.574], [-0.022, 9.615, 9.598], [3.765, 4.656, 9.749], [-0.114, 3.494, 9.788], [-2.154, 6.25, 9.889], [1.388, 1.269, 10.025], [0.13, 5.798, 10.226], [2.045, 3.428, 10.421], [-1.493, 8.275, 10.456], [1.436, 8.466, 10.79], [-1.475, 4.599, 10.907], [3.22, 6.11, 11.142], [4.87, 3.737, 11.152], [-3.185, 7.109, 11.132], [0.3, 2.272, 11.16], [-0.266, 7.282, 11.856], [1.434, 4.905, 11.883], [3.157, 2.479, 11.965], [-0.333, 5.43, 12.314], [1.402, 3.079, 12.423], [-2.028, 7.836, 12.454], [2.582, 5.731, 13.129], [0.91, 8.114, 13.025], [4.309, 3.303, 13.16], [-2.029, 4.286, 13.348], [-3.706, 6.642, 13.372], [-0.287, 1.872, 13.412], [0.948, 4.574, 13.967], [-0.736, 6.94, 13.947], [2.672, 2.142, 13.996], [1.441, 6.728, 14.215], [-0.231, 9.088, 14.22], [3.156, 4.32, 14.222], [-0.777, 3.369, 14.912], [-2.453, 5.735, 14.928], [0.944, 0.912, 14.904], [-2.519, 3.924, 15.423], [-4.2, 6.292, 15.437], [-0.803, 1.516, 15.438], [0.377, 4.18, 16.121], [-1.298, 6.55, 16.135], [2.095, 1.72, 16.122], [0.879, 6.328, 16.392], [-0.803, 8.694, 16.38], [2.58, 3.89, 16.33], [-1.254, 3.02, 16.976], [-2.938, 5.391, 17.012], [0.416, 0.557, 16.929], [-0.763, 5.151, 17.319], [-2.446, 7.545, 17.243], [0.93, 2.737, 17.204]]}, "structure_relaxed_in_r2scan": {"lattice_angstrom": [[5.11, 3.613, 0.0], [-5.11, 7.227, 0.0], [1.471, -1.805, 30.326]], "species": ["B", "B", "B", "B", "B", "B", "B", "Ru", "Ru", "B", "B", "Ru", "Ru", "Ru", "Ru", "B", "B", "B", "B", "B", "B", "N", "N", "N", "N", "B", "B", "N", "N", "B", "B", "B", "N", "N", "B", "B", "B", "N", "N", "N", "B", "N", "B", "B", "N", "B", "N", "N", "B", "B", "B", "N", "B", "N", "N", "B", "N", "N", "B", "B", "N", "N", "B", "B", "N", "B", "B", "N", "N", "N", "N", "N", "N", "N", "B", "B", "B", "B", "B", "B", "N", "N", "N", "N", "N", "N", "B", "B", "B", "B", "B", "B", "N", "N", "N", "N", "N", "N", "B", "B", "B", "B", "B", "B", "N", "N", "N", "N", "N", "N", "B", "B", "B", "B", "B", "B", "N", "N", "N", "N", "N", "N", "B", "B", "B", "B", "B", "B", "N", "N", "N", "N", "N", "N", "B", "B", "B", "B", "B", "B", "N", "B", "N", "N", "B", "N", "B", "N", "B", "B", "N", "B", "B", "B", "N", "N", "N", "B", "N", "B", "B", "N", "N", "B", "B", "N", "B", "N", "N", "B", "N", "B", "N", "B", "B", "N", "B", "B", "N", "N", "N", "B", "B", "N", "B", "N", "N", "B", "B", "B", "B", "B", "B", "B", "Ru", "Ru", "Ru", "Ru", "B", "Ru", "Ru", "B", "B", "B", "B", "B", "B", "B", "B", "B", "B", "B", "Ru", "Ru", "Ru", "Ru", "Ru", "Ru", "B", "B", "B", "B", "B", "B", "B", "B", "B", "B", "B", "B", "Ru", "Ru", "Ru", "Ru", "Ru", "Ru", "B", "B", "B"], "cartesian_positions_angstrom": [[0.719, 7.201, -12.452], [2.386, 4.764, -12.364], [-1.013, 9.635, -12.267], [0.631, 5.308, -11.95], [-1.073, 7.763, -11.842], [2.316, 2.941, -11.814], [1.837, 7.964, -11.099], [-1.102, 4.152, -11.131], [0.494, 1.76, -11.088], [3.484, 5.635, -11.021], [0.146, 10.468, -10.795], [-2.759, 6.587, -10.763], [0.126, 6.727, -10.487], [1.78, 4.44, -10.357], [-1.472, 9.138, -10.192], [2.379, 6.567, -9.972], [3.931, 4.295, -9.881], [0.856, 8.782, -9.79], [-3.488, 8.29, -9.631], [-1.252, 5.474, -9.477], [2.508, 7.259, -8.394], [1.219, 8.197, -8.314], [-1.264, 4.556, -8.273], [3.88, 4.418, -8.28], [1.318, 4.436, -8.252], [-2.494, 7.211, -8.26], [-0.032, 7.266, -8.302], [-1.299, 8.123, -8.224], [-3.828, 8.017, -8.214], [2.57, 3.636, -8.199], [0.028, 3.766, -8.165], [0.0, 0.061, -8.035], [-0.005, 2.705, -7.078], [2.554, 6.337, -7.068], [-1.289, 1.844, -7.077], [1.293, 5.452, -7.062], [-3.826, 5.412, -7.039], [0.009, 6.32, -7.031], [2.551, 2.669, -7.027], [-2.542, 6.293, -7.018], [1.282, 1.808, -7.017], [-0.006, 9.9, -6.987], [-1.295, 9.002, -7.003], [-1.266, 5.429, -6.992], [3.831, 4.524, -5.764], [-2.553, 3.615, -5.768], [1.281, 8.122, -5.756], [1.28, 4.516, -5.756], [-2.551, 7.219, -5.742], [0.01, 7.216, -5.753], [2.55, 3.617, -5.744], [-1.268, 4.516, -5.736], [0.003, 3.628, -5.735], [1.275, 0.907, -5.74], [-1.276, 8.114, -5.724], [-0.002, 0.005, -5.709], [0.0, 2.711, -4.477], [2.556, 6.322, -4.482], [-3.828, 5.409, -4.476], [-1.281, 1.81, -4.476], [0.001, 9.932, -4.461], [2.556, 2.707, -4.472], [-1.276, 9.026, -4.464], [1.278, 5.419, -4.474], [-2.557, 6.318, -4.472], [1.275, 1.808, -4.465], [-1.272, 5.42, -4.461], [0.006, 6.322, -4.469], [1.278, 8.13, -3.194], [1.278, 0.903, -3.194], [3.832, 4.517, -3.194], [-1.278, 4.517, -3.194], [-1.278, 8.13, -3.194], [1.278, 4.517, -3.194], [-2.555, 7.227, -3.194], [2.555, 3.613, -3.194], [0.0, 3.613, -3.194], [0.0, 7.227, -3.194], [-5.11, 7.227, -3.194], [-2.555, 3.613, -3.194], [-2.555, 6.323, -1.916], [2.555, 2.71, -1.916], [0.0, 2.71, -1.916], [0.0, 6.323, -1.916], [0.0, 9.936, -1.916], [2.555, 6.323, -1.916], [-1.278, 9.033, -1.916], [-1.278, 1.807, -1.916], [1.278, 5.42, -1.916], [-3.832, 5.42, -1.916], [1.278, 1.807, -1.916], [-1.278, 5.42, -1.916], [-1.278, 8.13, -0.639], [3.832, 4.517, -0.639], [1.278, 4.517, -0.639], [1.278, 8.13, -0.639], [1.278, 0.903, -0.639], [-1.278, 4.517, -0.639], [-5.11, 7.227, -0.639], [0.0, 3.613, -0.639], [-2.555, 3.613, -0.639], [-2.555, 7.227, -0.639], [2.555, 3.613, -0.639], [0.0, 7.227, -0.639], [0.0, 9.936, 0.639], [0.0, 2.71, 0.639], [2.555, 6.323, 0.639], [-2.555, 6.323, 0.639], [2.555, 2.71, 0.639], [0.0, 6.323, 0.639], [1.278, 1.807, 0.639], [1.278, 5.42, 0.639], [-1.278, 5.42, 0.639], [-1.278, 9.033, 0.639], [-1.278, 1.807, 0.639], [-3.832, 5.42, 0.639], [1.278, 0.903, 1.916], [1.278, 4.517, 1.916], [-1.278, 4.517, 1.916], [-1.278, 8.13, 1.916], [3.832, 4.517, 1.916], [1.278, 8.13, 1.916], [2.555, 3.613, 1.916], [-2.555, 3.613, 1.916], [0.0, 7.227, 1.916], [-5.11, 7.227, 1.916], [0.0, 3.613, 1.916], [-2.555, 7.227, 1.916], [2.555, 2.71, 3.194], [2.555, 6.323, 3.194], [0.0, 6.323, 3.194], [0.0, 9.936, 3.194], [0.0, 2.71, 3.194], [-2.555, 6.323, 3.194], [-1.278, 1.807, 3.194], [-1.278, 5.42, 3.194], [-3.832, 5.42, 3.194], [1.278, 1.807, 3.194], [1.278, 5.42, 3.194], [-1.278, 9.033, 3.194], [1.276, 4.51, 4.467], [-2.559, 3.607, 4.467], [-1.278, 4.508, 4.462], [3.834, 4.515, 4.463], [-0.004, 7.232, 4.467], [1.278, 8.132, 4.474], [0.001, -0.001, 4.472], [-1.28, 8.13, 4.474], [2.56, 3.606, 4.476], [-2.557, 7.229, 4.48], [1.281, 0.901, 4.472], [0.006, 3.601, 4.48], [-1.275, 5.425, 5.712], [1.275, 5.415, 5.725], [2.55, 6.316, 5.733], [-0.002, 6.327, 5.733], [0.007, 9.943, 5.743], [-1.268, 1.801, 5.742], [2.563, 2.708, 5.748], [-3.836, 5.432, 5.753], [-1.277, 9.044, 5.758], [0.009, 2.701, 5.76], [-2.552, 6.321, 5.766], [1.29, 1.802, 5.769], [2.534, 7.224, 6.989], [3.837, 4.534, 7.006], [-0.011, 7.264, 7.023], [1.28, 4.488, 7.019], [-1.28, 4.467, 6.996], [0.012, 0.039, 7.034], [1.276, 8.11, 7.03], [2.568, 3.614, 7.056], [-1.286, 8.123, 7.057], [0.006, 3.587, 7.054], [-2.556, 7.259, 7.065], [1.281, 0.91, 7.059], [-1.242, 5.5, 8.034], [1.241, 5.496, 8.108], [-0.009, 6.239, 8.166], [0.041, 9.888, 8.186], [2.491, 6.341, 8.238], [-3.808, 5.417, 8.265], [-1.289, 1.811, 8.289], [2.545, 2.733, 8.28], [-1.329, 9.085, 8.305], [-2.503, 6.199, 8.333], [-0.054, 2.77, 8.357], [1.286, 1.837, 8.4], [2.166, 6.896, 9.592], [-0.057, 9.608, 9.592], [3.747, 4.63, 9.745], [-0.113, 3.482, 9.808], [-2.145, 6.258, 9.896], [1.379, 1.248, 10.021], [0.113, 5.831, 10.247], [2.045, 3.4, 10.443], [-1.486, 8.291, 10.516], [1.414, 8.444, 10.799], [-1.498, 4.551, 10.856], [3.185, 6.093, 11.165], [4.851, 3.698, 11.183], [-3.198, 7.097, 11.124], [0.239, 2.233, 11.139], [-0.28, 7.263, 11.898], [1.414, 4.875, 11.9], [3.142, 2.477, 12.012], [-0.355, 5.403, 12.345], [1.373, 3.053, 12.439], [-2.079, 7.805, 12.488], [2.567, 5.718, 13.162], [0.896, 8.103, 13.074], [4.3, 3.285, 13.21], [-2.035, 4.268, 13.39], [-3.727, 6.636, 13.416], [-0.302, 1.855, 13.432], [0.931, 4.557, 13.992], [-0.755, 6.918, 13.979], [2.651, 2.116, 14.038], [1.424, 6.708, 14.233], [-0.261, 9.064, 14.248], [3.135, 4.298, 14.237], [-0.784, 3.359, 14.941], [-2.465, 5.725, 14.969], [0.935, 0.9, 14.933], [-2.534, 3.906, 15.457], [-4.226, 6.268, 15.472], [-0.828, 1.502, 15.458], [0.382, 4.17, 16.144], [-1.313, 6.542, 16.176], [2.087, 1.706, 16.154], [0.866, 6.314, 16.415], [-0.816, 8.679, 16.409], [2.569, 3.874, 16.335], [-1.251, 2.998, 17.009], [-2.958, 5.374, 17.048], [0.392, 0.548, 16.96], [-0.784, 5.14, 17.332], [-2.466, 7.539, 17.274], [0.922, 2.714, 17.214]]}}, {"contact_face": "(010)", "contact_strains_percent": [3.3, 2.9], "area_angstrom2": 36.9, "formula": "B91N56Ru18", "electron_barrier_eV": 3.04, "hole_barrier_eV": 2.74, "interface_energy_J_per_m2": 3.96, "rough_electron_barriers_at_the_semiconductors_upper_and_lower_faces_from_the_field_in_its_middle_eV": [2.71, 3.37], "k_mesh": [6, 4, 1], "largest_force_eV_per_angstrom": 0.259, "relaxation_settled": true, "thickest_mixed_layer_angstrom": 0.0, "contact_atoms": 53, "contact_atoms_over_3.6_angstrom_from_the_semiconductors": 33, "structure_from_the_learned_potential": {"lattice_angstrom": [[5.11, 0.0, 0.0], [0.0, 7.227, 0.0], [0.159, -0.475, 32.049]], "species": ["B", "B", "B", "Ru", "Ru", "Ru", "B", "B", "B", "B", "B", "B", "Ru", "Ru", "Ru", "B", "N", "N", "N", "N", "B", "B", "B", "B", "N", "B", "B", "N", "N", "B", "N", "B", "N", "N", "B", "N", "B", "N", "B", "B", "B", "N", "B", "B", "N", "N", "N", "N", "N", "N", "N", "B", "B", "B", "B", "N", "N", "N", "N", "B", "B", "B", "B", "N", "N", "N", "N", "B", "B", "B", "B", "N", "N", "N", "N", "B", "B", "B", "B", "N", "N", "N", "N", "B", "B", "B", "B", "N", "N", "N", "N", "B", "B", "B", "B", "B", "N", "N", "B", "B", "N", "N", "B", "N", "B", "B", "N", "B", "N", "N", "B", "B", "N", "B", "N", "B", "B", "N", "N", "B", "N", "N", "B", "B", "N", "N", "B", "B", "B", "B", "B", "B", "Ru", "Ru", "Ru", "B", "B", "B", "B", "B", "B", "Ru", "Ru", "Ru", "B", "B", "B", "B", "B", "B", "Ru", "Ru", "Ru", "B", "B", "B", "B", "B", "B", "Ru", "Ru", "Ru", "B", "B", "B"], "cartesian_positions_angstrom": [[1.74, 4.132, -13.131], [3.447, 1.71, -13.111], [0.039, 6.542, -13.106], [0.123, 2.945, -12.254], [3.497, 5.402, -12.247], [1.792, 0.563, -12.214], [1.73, 4.119, -11.246], [0.036, 6.518, -11.219], [3.434, 1.704, -11.211], [5.094, 4.678, -10.933], [1.716, 2.295, -10.896], [3.341, 7.08, -10.806], [3.422, 3.542, -10.144], [1.643, 5.853, -10.035], [5.054, 1.009, -10.012], [2.516, 0.056, -8.281], [1.279, 4.517, -8.29], [3.846, 0.829, -8.261], [3.833, 4.464, -8.236], [1.249, 0.882, -8.241], [2.552, 3.691, -8.19], [5.104, 3.778, -8.135], [5.114, 0.089, -8.072], [3.827, 1.817, -7.05], [5.112, 2.707, -7.044], [1.275, 1.821, -7.031], [3.817, 5.435, -7.04], [2.544, 6.312, -7.034], [2.543, 2.683, -7.029], [1.282, 5.415, -7.016], [5.11, 6.285, -7.001], [2.553, -0.001, -5.743], [3.833, 0.9, -5.748], [1.272, 0.899, -5.739], [2.553, 3.605, -5.736], [3.826, 4.51, -5.746], [5.104, 3.617, -5.724], [1.274, 4.504, -5.743], [-0.0, -0.002, -5.712], [1.277, 5.412, -4.463], [3.833, 1.808, -4.467], [2.551, 6.323, -4.472], [1.278, 1.806, -4.465], [3.825, 5.416, -4.465], [2.554, 2.705, -4.471], [5.109, 2.704, -4.475], [5.104, 6.316, -4.466], [3.832, 4.517, -3.194], [3.832, 0.903, -3.194], [1.278, 4.517, -3.194], [1.278, 0.903, -3.194], [0.0, 0.0, -3.194], [0.0, 3.613, -3.194], [2.555, 0.0, -3.194], [2.555, 3.613, -3.194], [0.0, 6.323, -1.916], [0.0, 2.71, -1.916], [2.555, 6.323, -1.916], [2.555, 2.71, -1.916], [1.278, 1.807, -1.916], [1.278, 5.42, -1.916], [3.832, 1.807, -1.916], [3.832, 5.42, -1.916], [1.278, 0.903, -0.639], [1.278, 4.517, -0.639], [3.832, 0.903, -0.639], [3.832, 4.517, -0.639], [2.555, 3.613, -0.639], [2.555, 7.227, -0.639], [5.11, 3.613, -0.639], [5.11, 7.227, -0.639], [2.555, 2.71, 0.639], [2.555, 6.323, 0.639], [0.0, 2.71, 0.639], [0.0, 6.323, 0.639], [3.832, 5.42, 0.639], [3.832, 1.807, 0.639], [1.278, 5.42, 0.639], [1.278, 1.807, 0.639], [3.832, 4.517, 1.916], [3.832, 0.903, 1.916], [1.278, 4.517, 1.916], [1.278, 0.903, 1.916], [0.0, 0.0, 1.916], [0.0, 3.613, 1.916], [2.555, 0.0, 1.916], [2.555, 3.613, 1.916], [0.0, 6.323, 3.194], [0.0, 2.71, 3.194], [2.555, 6.323, 3.194], [2.555, 2.71, 3.194], [1.278, 1.807, 3.194], [1.278, 5.42, 3.194], [3.832, 1.807, 3.194], [3.832, 5.42, 3.194], [5.116, 3.614, 4.45], [1.285, 4.516, 4.461], [3.836, 4.515, 4.474], [2.564, -0.0, 4.464], [2.562, 3.612, 4.462], [1.284, 0.896, 4.48], [3.835, 0.898, 4.478], [5.11, -0.002, 4.477], [5.113, 2.691, 5.717], [1.277, 1.797, 5.73], [1.284, 5.432, 5.722], [2.564, 6.331, 5.74], [3.84, 5.425, 5.741], [2.553, 2.687, 5.748], [5.112, 6.332, 5.769], [3.834, 1.784, 5.758], [5.107, 3.616, 6.937], [1.281, 4.506, 6.958], [2.548, 3.625, 6.987], [3.843, 4.478, 7.008], [2.578, -0.009, 7.044], [5.111, -0.005, 7.082], [3.83, 0.907, 7.083], [1.274, 0.889, 7.1], [1.248, 1.979, 8.103], [5.092, 2.767, 8.232], [2.608, 6.216, 8.237], [1.294, 5.311, 8.267], [3.897, 5.349, 8.271], [0.066, 6.237, 8.307], [2.469, 2.767, 8.367], [3.798, 1.872, 8.42], [0.205, 3.819, 9.356], [3.064, 6.707, 9.563], [1.978, 3.747, 9.579], [4.917, 6.727, 9.761], [3.865, 0.96, 9.893], [3.723, 4.868, 10.637], [0.323, 2.475, 10.952], [1.873, 0.13, 11.006], [0.196, 6.117, 11.498], [2.022, 3.679, 11.494], [3.658, 1.258, 11.624], [0.209, 4.257, 12.018], [1.922, 1.886, 12.102], [3.55, 6.621, 12.136], [1.808, 5.37, 12.98], [3.52, 3.012, 13.008], [0.077, 0.556, 13.088], [0.172, 4.236, 13.878], [1.876, 1.835, 13.916], [3.564, 6.622, 13.934], [1.93, 3.68, 14.365], [3.626, 1.27, 14.388], [0.235, 6.071, 14.38], [0.293, 2.52, 15.274], [1.992, 0.109, 15.29], [3.699, 4.918, 15.277], [1.925, 3.674, 16.183], [3.634, 1.263, 16.192], [0.224, 6.074, 16.189], [0.155, 4.225, 16.652], [1.856, 1.817, 16.651], [3.565, 6.634, 16.652], [1.787, 5.376, 17.562], [3.489, 2.964, 17.559], [0.085, 0.561, 17.561], [0.142, 4.219, 18.457], [1.859, 1.813, 18.454], [3.563, 6.63, 18.457]]}, "structure_relaxed_in_r2scan": {"lattice_angstrom": [[5.11, 0.0, 0.0], [0.0, 7.227, 0.0], [0.289, -0.436, 32.037]], "species": ["B", "B", "B", "Ru", "Ru", "Ru", "B", "B", "B", "B", "B", "B", "Ru", "Ru", "Ru", "B", "N", "N", "N", "N", "B", "B", "B", "B", "N", "B", "B", "N", "N", "B", "N", "B", "N", "N", "B", "N", "B", "N", "B", "B", "B", "N", "B", "B", "N", "N", "N", "N", "N", "N", "N", "B", "B", "B", "B", "N", "N", "N", "N", "B", "B", "B", "B", "N", "N", "N", "N", "B", "B", "B", "B", "N", "N", "N", "N", "B", "B", "B", "B", "N", "N", "N", "N", "B", "B", "B", "B", "N", "N", "N", "N", "B", "B", "B", "B", "B", "N", "N", "B", "B", "N", "N", "B", "N", "B", "B", "N", "B", "N", "N", "B", "B", "N", "B", "N", "B", "B", "N", "N", "B", "N", "N", "B", "B", "N", "N", "B", "B", "B", "B", "B", "B", "Ru", "Ru", "Ru", "B", "B", "B", "B", "B", "B", "Ru", "Ru", "Ru", "B", "B", "B", "B", "B", "B", "Ru", "Ru", "Ru", "B", "B", "B", "B", "B", "B", "Ru", "Ru", "Ru", "B", "B", "B"], "cartesian_positions_angstrom": [[1.656, 4.132, -13.089], [3.35, 1.71, -13.059], [-0.057, 6.546, -13.052], [0.01, 2.935, -12.256], [3.402, 5.407, -12.222], [1.692, 0.536, -12.192], [1.618, 4.103, -11.228], [-0.082, 6.523, -11.185], [3.332, 1.693, -11.183], [5.001, 4.675, -10.922], [1.618, 2.295, -10.858], [3.238, 7.09, -10.702], [3.337, 3.556, -10.157], [1.566, 5.858, -10.058], [5.018, 1.077, -10.026], [2.538, 0.042, -8.345], [1.272, 4.537, -8.283], [3.873, 0.843, -8.253], [3.838, 4.471, -8.256], [1.266, 0.894, -8.243], [2.548, 3.714, -8.194], [5.108, 3.778, -8.127], [5.138, 0.084, -8.101], [3.835, 1.826, -7.061], [5.122, 2.715, -7.043], [1.289, 1.83, -7.046], [3.822, 5.449, -7.045], [2.558, 6.328, -7.042], [2.554, 2.707, -7.036], [1.294, 5.434, -7.018], [5.121, 6.293, -7.011], [2.563, 0.012, -5.757], [3.841, 0.915, -5.751], [1.284, 0.909, -5.741], [2.563, 3.616, -5.739], [3.838, 4.52, -5.744], [5.114, 3.624, -5.734], [1.284, 4.518, -5.734], [0.006, 0.015, -5.732], [1.283, 5.426, -4.466], [3.836, 1.809, -4.472], [2.56, 6.327, -4.473], [1.283, 1.809, -4.471], [3.834, 5.426, -4.471], [2.56, 2.71, -4.468], [5.114, 2.712, -4.472], [5.113, 6.329, -4.472], [3.832, 4.517, -3.194], [3.832, 0.903, -3.194], [1.278, 4.517, -3.194], [1.278, 0.903, -3.194], [0.0, 0.0, -3.194], [0.0, 3.613, -3.194], [2.555, 0.0, -3.194], [2.555, 3.613, -3.194], [0.0, 6.323, -1.916], [0.0, 2.71, -1.916], [2.555, 6.323, -1.916], [2.555, 2.71, -1.916], [1.278, 1.807, -1.916], [1.278, 5.42, -1.916], [3.832, 1.807, -1.916], [3.832, 5.42, -1.916], [1.278, 0.903, -0.639], [1.278, 4.517, -0.639], [3.832, 0.903, -0.639], [3.832, 4.517, -0.639], [2.555, 3.613, -0.639], [2.555, 7.227, -0.639], [5.11, 3.613, -0.639], [5.11, 7.227, -0.639], [2.555, 2.71, 0.639], [2.555, 6.323, 0.639], [0.0, 2.71, 0.639], [0.0, 6.323, 0.639], [3.832, 5.42, 0.639], [3.832, 1.807, 0.639], [1.278, 5.42, 0.639], [1.278, 1.807, 0.639], [3.832, 4.517, 1.916], [3.832, 0.903, 1.916], [1.278, 4.517, 1.916], [1.278, 0.903, 1.916], [0.0, 0.0, 1.916], [0.0, 3.613, 1.916], [2.555, 0.0, 1.916], [2.555, 3.613, 1.916], [0.0, 6.323, 3.194], [0.0, 2.71, 3.194], [2.555, 6.323, 3.194], [2.555, 2.71, 3.194], [1.278, 1.807, 3.194], [1.278, 5.42, 3.194], [3.832, 1.807, 3.194], [3.832, 5.42, 3.194], [5.112, 3.612, 4.453], [1.279, 4.518, 4.465], [3.834, 4.514, 4.472], [2.555, -0.002, 4.469], [2.557, 3.612, 4.469], [1.275, 0.898, 4.478], [3.83, 0.895, 4.475], [5.105, -0.003, 4.478], [5.108, 2.698, 5.716], [1.275, 1.808, 5.727], [1.279, 5.439, 5.734], [2.557, 6.338, 5.745], [3.828, 5.428, 5.749], [2.556, 2.694, 5.754], [5.104, 6.335, 5.768], [3.832, 1.786, 5.761], [5.099, 3.622, 6.939], [1.281, 4.511, 6.964], [2.542, 3.626, 7.004], [3.839, 4.483, 7.011], [2.578, -0.003, 7.052], [5.105, 0.004, 7.086], [3.82, 0.914, 7.077], [1.271, 0.901, 7.085], [1.227, 1.987, 8.103], [5.073, 2.772, 8.218], [2.612, 6.227, 8.24], [1.316, 5.334, 8.265], [3.908, 5.354, 8.296], [0.074, 6.242, 8.304], [2.444, 2.77, 8.357], [3.769, 1.876, 8.416], [0.151, 3.779, 9.386], [3.081, 6.722, 9.572], [1.945, 3.756, 9.591], [4.928, 6.757, 9.77], [3.864, 0.984, 9.876], [3.701, 4.894, 10.661], [0.318, 2.489, 10.99], [1.898, 0.143, 11.041], [0.214, 6.148, 11.495], [2.03, 3.7, 11.486], [3.682, 1.283, 11.621], [0.22, 4.299, 12.03], [1.955, 1.908, 12.109], [3.587, 6.661, 12.148], [1.831, 5.41, 12.985], [3.541, 3.047, 13.008], [0.113, 0.594, 13.127], [0.202, 4.269, 13.887], [1.897, 1.874, 13.915], [3.589, 6.659, 13.951], [1.963, 3.717, 14.378], [3.647, 1.319, 14.402], [0.267, 6.095, 14.398], [0.318, 2.559, 15.279], [2.02, 0.146, 15.302], [3.73, 4.961, 15.3], [1.947, 3.705, 16.197], [3.664, 1.294, 16.206], [0.251, 6.11, 16.206], [0.178, 4.257, 16.672], [1.873, 1.844, 16.665], [3.591, 6.672, 16.672], [1.805, 5.419, 17.576], [3.519, 2.978, 17.569], [0.102, 0.586, 17.598], [0.165, 4.254, 18.478], [1.881, 1.835, 18.463], [3.578, 6.656, 18.482]]}}], "notes_on_the_results": {"notes": ["the search could add or remove atoms at the chemical potentials given, as if from a reservoir, and the interface energy includes what that gained; had the two crystals been their only source, with pure elements left over, the same cells would give 3.92 J/m², or less if those elements reacted in turn"]}, "run_times": ["structure search with the learned potential PET-MAD, 2 runs (165 to 239 atoms): 1,142 to 2,602 s each on 16 vCPUs (AMD EPYC).", "r²SCAN relaxation in our DFT code, 2 runs (165 to 239 atoms): 312 to 430 s each on 16 vCPUs (AMD EPYC).", "r²SCAN single point in our DFT code (239 atoms): 493 s on 16 vCPUs (AMD EPYC).", "r²SCAN single point in our DFT code (165 atoms): 126 s on 16 vCPUs (AMD EPYC)."]}